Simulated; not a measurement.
{"formula": "NaAgOsCl6", "space_group": "P-31c", "property": "orbital make-up of the electronic states", "method": {"name": "r²SCAN, with Löwdin's projections of the states", "program": "our DFT code", "known_error": "In our tests on 61 crystals, our DFT code and VASP agreed within 0.05 eV on a centre and 1 point on a share nine times in ten, but another choice of orbitals often changes a share by 10 to 60% of itself, and typically moves a centre by 0.1 eV, or by 0.3 for an early metal's d and 0.7 for a metal's p."}, "notes": ["Our DFT code projects the states on free atoms' orbitals, made orthogonal by Löwdin's method, and our own script averages over energy, so counts and shares are approximate.", "The values leave out spin–orbit coupling.", "The remaining notes are on the crystal's structure and ground state.", "The magnetic orders were compared without spin–orbit coupling, which is strong on Os, and can change which is lowest.", "r²SCAN can choose the wrong magnetic order, or give one to a crystal that really has none."], "caution": "The crystal's structure or ground state is in some doubt; see the notes after the results.", "values": {"filled_shells": null, "shares_of_the_band_edges_percent": null}, "structure": {"cell": {"a": 6.58, "c": 11.357}, "sites": [["Na", "2c", "1/3", "2/3", 0.25], ["Ag", "2b", 0, 0, 0], ["Os", "2d", "2/3", "1/3", 0.25], ["Cl", "12i", 0.0438, 0.3756, 0.6296]], "relaxed_in": "r²SCAN", "starting_structure": "a calculated one from the Alexandria database"}, "ground_state": {"method": "r²SCAN", "program": "our DFT code", "energy_above_hull_meV_per_atom": 24, "magnetic_order": "antiferromagnetic"}, "notes_on_the_results": {"notes": ["A run for this analysis departs from the ground state's: the gap between the same k-points is 0.03 eV in place of 0.21. So one of the two isn't converged, or they are in different states. For that reason its figures, which follow, don't count as the crystal's values. Filled states per atom, of the shells that this analysis covers, with their centre, and in brackets their mean energies around the 10% and the 90% mark: Ag 4d, 9.9 electrons at −2.83 eV (−4.19 to −1.68); Os 5d, 6.3 electrons at −3.47 eV (−5.92 to −0.32); Cl 3p, 5.4 electrons at −3.63 eV (−5.76 to −1.75). Energies are from the valence-band top, and states are counted down to −12 eV, or −17 for Cl 3p. A shell may have gaps between its marks, and a little weight in a distant band can pull either one far out.", "A run for this analysis departs from the ground state's: the gap between the same k-points is 0.03 eV in place of 0.21. So one of the two isn't converged, or they are in different states. For that reason its figures, which follow, don't count as the crystal's values. States within 0.3 eV of the valence-band top: 65% Os 5d, 28% Cl 3p, 2% Ag 4d and 4% in other orbitals. The highest filled state itself is 63% Os 5d, 31% Cl 3p and 4% Ag 4d. States within 0.3 eV of the conduction-band bottom: 65% Os 5d, 30% Cl 3p, 2% Ag 4d and 3% in other orbitals. The lowest empty state itself is 63% Os 5d, 31% Cl 3p and 5% Ag 4d. The analysis covers only Ag 4d, Os 5d and Cl 3p, so any other shell, such as the s of Na, Ag and Os, counts among the other orbitals, however large its part.", "The remaining notes are on the crystal's structure and ground state.", "A distortion to a lower symmetry strains the crystal by up to 0.6% and shifts atoms by up to 0.04 Å, which is averaged out in the structure that is given.", "Without a U, the gap in r²SCAN of a compound with moments on an open d shell can be several times too narrow."]}, "run_times": {"this_property": ["Our DFT code, r²SCAN single point with density of states, 2 runs (36 atoms, 225-point k-mesh for the density of states, spin-polarised): 17 min (45 k-points) and 28 min (112 k-points) on 16 vCPUs (Intel Xeon)."]}}